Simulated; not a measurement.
{"formula": "Au2ReCl8", "space_group": "P-1", "property": "relaxed structure and formation energy", "method": {"name": "r²SCAN+rVV10", "program": "dft", "known_error": "On layered crystals in our tests, it missed measured formation enthalpies by 0.08 eV per atom and volumes by 1.9% on average. Its competing phases and elements may have used any of our builds. Put on one zero, their energies agreed within 0.13 meV per atom in nine of ten, but about one magnetic run in fifty ended in another state."}, "notes": ["The values with spin–orbit coupling rest on a further run, with no atom moved and the spins started along c. All the others leave it out.", "The hull is built from a list of measured and predicted phases of these elements, in the same method. Most of those were relaxed by a learned potential and then loosely by DFT, which in a few left the potential's cell as it was.", "In our tests the cohesive energies of 22 transition metals missed by 0.4 eV per atom on average, and a compound carries its elements' errors in proportion.", "The states at the Fermi level are averaged over about 0.1 eV.", "A label such as Cl1 counts that element's sites, in the structure's order.", "The formation energy is relative to fcc Au, hcp Re and Cl₂ molecules.", "Our list of phases has no other structure of this formula, so none was compared.", "Without a U, r²SCAN+rVV10 can turn an insulating oxide or halide with moments into a metal.", "The magnetic orders were compared without spin–orbit coupling, which is strong on Re, and can change which is lowest.", "r²SCAN+rVV10 can give a metal moments that are too large, or that the real one lacks, and can choose the wrong order."], "caution": "Some of these results are doubtful; see the notes after them.", "values": {"formation_energy_eV_per_atom": -0.583, "energy_above_hull_meV_per_atom": 57, "cohesive_energy_eV_per_atom": 2.96, "band_gap_eV": 0.0, "states_at_fermi_level_per_eV_per_atom": 0.46, "unenhanced_sommerfeld_coefficient_mJ_per_K2_per_mol_of_atoms": 1.07, "density_g_per_cm3": 5.39, "volume_Å3_per_atom": 24.17, "magnetic_order": "ferromagnetic", "kind_of_order_is_decided_in_this_method": false, "net_moment_μB_per_formula_unit": 1.36, "formation_energy_with_spin_orbit_eV_per_atom": -0.577, "band_gap_with_spin_orbit_eV": 0.0, "states_at_fermi_level_with_spin_orbit_per_eV_per_atom": 0.46, "dimensions_of_bonding": 2, "is_polar": false, "nearest_neighbours_Å": {"Re–Cl": 2.28, "Au–Cl": 2.33}, "neighbours": {"Au": "3 Cl (1 at 2.33, 1 at 2.35 and 1 at 2.61 Å) and 1 Au at 2.77 Å [AuCl₃, flat, with angles of 80, 93 and 173°]", "Re": "6 Cl (2 at 2.28, 2 at 2.29 and 2 at 2.38 Å) [ReCl₆ octahedron]", "Cl1": "1 Au at 2.35 Å and 1 Re at 2.38 Å (Au–Cl–Re 118°)", "Cl2": "1 Re at 2.29 Å", "Cl3": "1 Re at 2.28 Å", "Cl4": "2 Au at 2.33 and 2.61 Å (100° apart)"}, "lowest_mixture_of_other_formulas": [{"formula": "ReCl5", "space_group": "P2_1/c", "share_of_atoms": 0.545, "formation_energy_eV_per_atom": -0.857, "structure_is_from": "the Materials Project"}, {"formula": "AuCl2", "space_group": "P-1", "share_of_atoms": 0.409, "formation_energy_eV_per_atom": -0.421, "structure_is_from": "the Materials Project"}, {"formula": "Au", "share_of_atoms": 0.045}], "energy_above_that_mixture_meV_per_atom": 57}, "structure": {"cell": {"a": 6.185, "b": 6.561, "c": 6.968, "alpha": 87.03, "beta": 70.39, "gamma": 87.37}, "sites": [["Au", "2i", 0.181, 0.4604, 0.5724], ["Re", "1a", 0, 0, 0], ["Cl", "2i", 0.0817, 0.6706, 0.1233], ["Cl", "2i", 0.2532, 0.1362, 0.1315], ["Cl", "2i", 0.2886, 0.9373, 0.7014], ["Cl", "2i", 0.4741, 0.5892, 0.2917]], "relaxed_in": "r²SCAN+rVV10", "before_relaxation": {"source": "a calculated one from the Alexandria database", "space_group": "P-1", "cell": {"a": 6.359, "b": 7.279, "c": 7.946, "alpha": 74.78, "beta": 69.06, "gamma": 82.34}, "sites": [["Au", "2i", 0.178, 0.4607, 0.5743], ["Re", "1a", 0, 0, 0], ["Cl", "2i", 0.065, 0.6658, 0.1229], ["Cl", "2i", 0.2414, 0.0775, 0.1239], ["Cl", "2i", 0.2963, 0.9717, 0.7358], ["Cl", "2i", 0.4616, 0.581, 0.3003]]}}, "notes_on_the_results": {"notes": ["DFT reaches this structure both by itself and after a learned potential has taken the relaxation's first steps. No distortion of lower symmetry was looked for, except any that an order of spins or orbitals brings, so the crystal may be unstable against one.", "The crystal's relaxation moved far from the starting structure.", "Through its 3 Cl, Au shares an edge with 1 Au, and a corner with 1 Re. Through its 6 Cl, Re shares corners with 2 Au.", "The strongest bonds, judged by their lengths, form layers, and the shortest contact between those is Cl–Cl at 3.23 Å.", "The magnetic order is undecided, since the lowest states are too close to rank with confidence."]}, "run_times": {"relaxation_and_ground_state": ["The learned potential PET-MAD, first guess at the structure, which DFT may not use (11 atoms): 17 s on 4 vCPUs (AMD EPYC).", "r²SCAN+rVV10 single point, 27 runs: from 5 s (11 atoms, 80 k-points, light settings) to 31 s (22 atoms, 40 k-points, spin-polarised, light settings) on 16 vCPUs, summing to 7.0 min.", "r²SCAN+rVV10 relaxation, 5 runs (spin-polarised): from 16 s (11 atoms, 60 k-points, 2 steps) to 3.0 min (22 atoms, 168 k-points, 5 steps) on 16 vCPUs, summing to 5.3 min.", "r²SCAN+rVV10 single point with band energies, 3 runs (11 atoms, 336 k-points, spin-polarised): from 29 s (bands at 67 k-points) to 87 s (bands at 454 k-points) on 16 vCPUs, summing to 2.9 min.", "r²SCAN+rVV10 single point with density of states (11 atoms, 80 k-points, 640-point k-mesh for the density of states, spin-polarised): 53 s on 16 vCPUs (Intel Xeon).", "r²SCAN+rVV10+SOC single point with density of states (11 atoms, 80 k-points, 640-point k-mesh for the density of states): 64 s on 16 vCPUs (AMD EPYC).", "Together these used 4.6 vCPU-hours."]}}